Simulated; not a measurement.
{"formula": "Ba2SiSe4", "space_group": "P2_1/m", "property": "lattice thermal conductivity", "of": {"temperature_K": 300}, "method": {"name": "the phonons' Boltzmann equation with three-phonon, four-phonon and isotope scattering, and wave-like tunnelling between branches, on forces from r²SCAN+rVV10", "program": "The DFT code, phono3py 4.13 and FourPhonon 1.3, with our own scripts for the force constants", "known_error": "In our test of r²SCAN near 300 K on 44 crystals that are bonded in three dimensions, it lay typically 13% above single crystals' measured values and 50% above polycrystals', and one in ten was off by a factor of 2."}, "notes": ["The crystal is taken as perfectly ordered, and any mixing of its elements on one kind of site, as in a solid solution, would usually lower the conductivity, and greatly if their masses differ widely.", "The conductivity is a mean over directions, for the perfect lattice as it is at 0 K, whether or not that survives to this temperature.", "The force constants were fitted to the forces in 100 randomly displaced supercells, with Born charges found by perturbation theory with r²SCAN.", "The strongest bonds set the cubic forces' share, which says little of a loosely held atom.", "The carriers' medians are weighted by the heat that each mode carries, and that of the free path needn't be the product of the other two. These medians follow whichever modes still carry the heat, so more scattering can raise them.", "Branches are counted from the lowest at each wavevector.", "The phonons' mesh has 567 wavevectors, and a listed mode's share of the heat is that of all its equivalent wavevectors together. The modes nearest Γ also stand for the longer waves that the mesh misses, so their shares, and those of the lowest frequencies, depend on the mesh.", "Tunnelling between branches is in the conductivity, and is left out of the shares of the heat and of the medians.", "The grains' walls are taken to scatter every phonon. The values by axis within one grain have the bulk crystal's tunnelling.", "An element's sites are numbered in the order in which the structure lists them.", "Wavevectors q are in the reciprocal axes of the conventional cell.", "The remaining notes are on the crystal's structure and ground state.", "The gap in r²SCAN+rVV10 is typically 20 to 30% too narrow, by our tests."], "caution": "The crystal's structure or ground state is in some doubt; see the notes after the results.", "values": {"conductivity_W_per_m_K": 0.85, "conductivity_by_axis_W_per_m_K": {"a": 0.79, "b": 0.88, "c": 0.95}, "principal_conductivities_W_per_m_K": [0.7, 0.88, 0.97], "isotopically_pure_conductivity_W_per_m_K": 0.87, "conductivity_in_100_nm_grains_W_per_m_K": 0.7, "conductivity_by_axis_within_one_100_nm_grain_W_per_m_K": {"a": 0.62, "b": 0.78, "c": 0.74}, "frequency_below_which_heat_is_carried_in_100_nm_grains_cm-1": {"50%": 34, "90%": 115}, "percent_of_heat_by_the_lowest_three_branches_in_100_nm_grains": 68, "lattice_thermal_diffusivity_mm2_per_s": 0.65, "isochoric_heat_capacity_MJ_per_m3_K": 1.3, "heat_carriers": {"median_free_path_nm": 14, "median_speed_km_per_s": 1.7, "median_lifetime_ps": 7.3, "percent_of_heat_capacity_that_carries_half_the_heat": 0.92}, "frequency_below_which_heat_is_carried_cm-1": {"50%": 29, "90%": 106}, "percent_of_heat_by_frequency_cm-1": {"0 to 20": 29, "20 to 40": 40, "40 to 60": 12, "60 to 80": 5, "80 to 100": 3, "100 to 120": 4, "120 to 140": 3, "over 140": 4}, "percent_of_heat_by_branch": {"1": 27, "2": 23, "3": 24, "4": 2, "5": 1, "6": 1, "7 to 42": 21}, "modes_that_carry_the_most_heat": [{"branch": 3, "at": "q = (1/9, 0, 0)", "equivalent_wavevectors": 2, "frequency_cm-1": 16, "speed_km_per_s": 3.2, "lifetime_ps": 36, "percent_of_heat": 3.2}, {"branch": 2, "at": "q = (0, 0, 1/7)", "equivalent_wavevectors": 2, "frequency_cm-1": 12, "speed_km_per_s": 2.8, "lifetime_ps": 36, "percent_of_heat": 2.3}, {"branch": 3, "at": "q = (1/9, 0, −1/7)", "equivalent_wavevectors": 2, "frequency_cm-1": 26, "speed_km_per_s": 3.9, "lifetime_ps": 17, "percent_of_heat": 2.3}, {"branch": 3, "at": "q = (0, 0, 1/7)", "equivalent_wavevectors": 2, "frequency_cm-1": 19, "speed_km_per_s": 3.4, "lifetime_ps": 23, "percent_of_heat": 2.2}, {"branch": 1, "at": "q = (1/9, 0, −1/7)", "equivalent_wavevectors": 2, "frequency_cm-1": 10, "speed_km_per_s": 1.8, "lifetime_ps": 67, "percent_of_heat": 1.9}, {"branch": 3, "at": "q = (0, 1/9, 1/7)", "equivalent_wavevectors": 4, "frequency_cm-1": 26, "speed_km_per_s": 3.3, "lifetime_ps": 12, "percent_of_heat": 1.8}, {"branch": 3, "at": "q = (1/9, 1/9, −1/7)", "equivalent_wavevectors": 4, "frequency_cm-1": 29, "speed_km_per_s": 3.4, "lifetime_ps": 10, "percent_of_heat": 1.7}, {"branch": 1, "at": "q = (0, 1/9, 1/7)", "equivalent_wavevectors": 4, "frequency_cm-1": 14, "speed_km_per_s": 2.2, "lifetime_ps": 21, "percent_of_heat": 1.5}], "heat_capacity_weighted_anharmonic_linewidth_percent_of_frequency": 2.8, "cubic_forces_at_classical_thermal_displacements_percent_of_harmonic": 19, "four_phonon_percent_of_heat_carrying_phonons_scattering": 14, "tunnelling_percent_of_conductivity": 14}, "structure": {"cell": {"a": 6.878, "b": 7.03, "c": 9.194, "beta": 109.24}, "sites": [["Ba", "2e", 0.2088, 0.25, 0.0415], ["Ba", "2e", 0.2956, 0.25, 0.5813], ["Si", "2e", 0.8007, 0.25, 0.2148], ["Se", "2e", 0.589, 0.25, 0.3595], ["Se", "2e", 0.6444, 0.25, 0.9534], ["Se", "4f", 0.0112, 0.5052, 0.277]], "relaxed_in": "r²SCAN+rVV10", "starting_structure": "a calculated one from the Materials Project"}, "ground_state": {"method": "r²SCAN+rVV10", "program": "dft", "energy_above_hull_meV_per_atom": 0, "magnetic_order": "none"}, "notes_on_the_results": {"notes": ["The direction of the lowest principal value lies 16° from the normal to b and c.", "The conductivity would be 19% higher without four-phonon scattering, and unchanged in the relaxation-time approximation.", "Our own correction for the longest sound waves, which phono3py's mesh samples poorly, gives 12% of the conductivity.", "Tunnelling isn't calculated again for the mean values without four-phonon scattering, with one isotope of each element and in grains, but is held at 0.12 W/(m K).", "By the fitted force constants, the lowest optical mode at Γ is 43 cm⁻¹, with 69% of its kinetic energy on Se (33% on Se2 and 21% on Se3) and 30% on Ba (23% on Ba2); and the lowest mode of the waves that double the cell, at q = (1/2, 0, 1/2), is 24 cm⁻¹, with 51% of its kinetic energy on Se (24% on Se3 and 14% on Se2) and 44% on Ba (29% on Ba2 and 15% on Ba1). Under 40 cm⁻¹ the fit can be off by tens of cm⁻¹, and can hide a weak instability.", "A separate calculation of its harmonic spectrum, by frozen waves, found no imaginary mode at its own wavevectors.", "The remaining notes are on the crystal's structure and ground state.", "Learned potentials relaxed some other structures of this formula and put them higher, and DFT didn't calculate them, so one may still be lower."]}, "run_times": {"this_property": ["Drawing of randomly displaced supercells: 2 s on 4 vCPUs (AMD EPYC).", "r²SCAN+rVV10 single point, 104 runs: from 9 s (42 atoms, 2×2×2 k-mesh) to 55 s (70 atoms, 12 k-points) on 16 vCPUs (AMD EPYC), summing to 36 min.", "r²SCAN DFPT permittivity and Born charges with their ground state (14 atoms, 36 k-points, 96-point k-mesh for the density and further k-points of its own for the field's response): 99 s on 16 vCPUs (AMD EPYC).", "phono3py and FourPhonon, phonon Boltzmann transport with three-phonon scattering and randomly sampled four-phonon processes, after a fit of force constants to given forces (14 atoms, 567 three-phonon q-points): 5.4 min on 16 vCPUs (AMD EPYC).", "Together these used 11 vCPU-hours."]}}